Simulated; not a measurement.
{"film": "amorphous InGaZnO₄", "defect": "one added H", "method": "Plane-wave PAW DFT in VASP 6.6.1, with the potentials In_d, Ga_d_GW, Zn, O and H, at 450 eV, in a periodic amorphous cell of about 72 metal atoms, made self-consistent at the one k-point (¼, ¼, ¼). Each run begins with a rough one in PBEsol, which in a charged cell gives a BRMIX warning, as it starts from neutral atoms. Every run is a single point at a structure that r²SCAN relaxed in our DFT code, in a cell that a learned potential had quenched. A defect's structure is a minimum from a search about one site. It needn't be the lowest there, nor its charge the stable one. The cell has one defect for about 100 O, and a uniform background cancels any charge. Its O are matched to the perfect film's by the least movement, which also names any vacant site, and a distance from the defect is from the nearest of that site and its H. r²SCAN and LAK are meta-GGAs, and HSE06 is a screened hybrid. A quadrupole coupling, as NMR sees it, is C_Q = eQV_zz/h, where V_zz is the largest principal value in size of the electric field gradient at the nucleus, with the atoms at rest and no spin. η is that tensor's asymmetry, from 0 to 1, and near 1 the sign of C_Q means little. Q is 2.85783 for ²H, −25.58 for ¹⁷O, 772 for ¹¹⁵In, 107 for ⁷¹Ga and 122 for ⁶⁷Zn, in mb (Pyykkö, Mol. Phys. 116, 1328, 2018), the last good to 8%. The cores are frozen, so their polarisation is left out. The atoms described are any H, any hydroxyl's O, the nearest metal to any H on metal and, where electrons are trapped, the nearby metal or pair of metals whose spheres gain most s electrons in r²SCAN. Beside an H, those must also match the metals that hold the electrons in our DFT code. If that leaves no O or no metal, the most changed one is added, which is that within 4 Å whose 1s level the defect moves most, up or down. In, Ga and Zn count as bonded to O within 2.65, 2.35 and 2.5 Å, and to H within 2.45, 2.2 and 2.25, and H to O within 1.3.", "film's_making": "The film is modelled by 8 cubic, periodic and stoichiometric cells of 168 atoms, with no surface and no hydrogen of their own. A learned potential cooled each from a melt, at 10 K/ps from 1,900 to 700 K, at no pressure. r²SCAN relaxed the cells to zero pressure, though a cube keeps a shear stress of about 1 GPa, and aged them: it put a vacancy (neutral, and +2) or a proton at each O, or a hydride beside each metal atom, relaxed, undid that and relaxed again, and kept any form that was over 0.04 eV lower with no O–O or metal–metal bond. A wider search can still find lower ones. A sputtered or ALD film isn't made so, and its structure may differ.", "known_errors": "Against PySCF's r²SCAN with all electrons in 11 small molecules, the gradients at In, Ga and Zn were on average 10 to 12% too small with the usual potentials, and 2 to 4% with semicore ones, which free the next s and p shells. With either they were about 4% too small at O, and 3% too large at H. In four cells of amorphous InGaZnO₄, semicore potentials raised In's by 10%, Ga's by 9% and Zn's by 4%. No value here is corrected for that. In five defects' cells with the usual potentials, a cutoff of 600 eV or four k-points moved an element's in r²SCAN by under 1% on average. No larger cell was tried, and no second code has repeated a film.", "lab_check": "Against seven measured couplings of Zn, Ga and O in crystalline oxides and hydroxides, r²SCAN's median miss was 20%, which misses our bar of 15%, LAK's 20% and HSE06's 18%. r²SCAN's were 20 to 26% too small at three Ga, 43% at the one Zn, and up to 17% too large at three O. With semicore potentials, which we tried afterwards, its median miss was 18%. We found none at In or H, or in a film.", "series": "Quadrupole couplings: added H atoms in amorphous InGaZnO₄", "cell": {"name": "cell 4, site 92", "atoms_with_no_defect": "In24 Ga24 Zn24 O96", "side_Å": 12.96, "film's_density_g/cm³": 5.84}, "charge": "−1", "hydrogen_is": "H on metal", "atoms_within_4_Å_of_the_defect_or_described_below,_by_their_numbers_in_this_cell,_xyz_in_Å": "H 168: 0.00 0.00 0.00; Zn 51: -1.13 -0.59 -1.01; Ga 37: 0.75 1.75 -0.07; O 151: -0.61 1.94 -1.39; O 97: 1.69 1.24 1.46; Zn 64: 0.41 -2.44 1.09; O 167: -0.76 -2.61 -0.49; O 115: -0.24 -1.44 2.52; Zn 48: 1.05 0.07 2.82; O 88: 2.32 1.81 -1.05; O 76: -3.10 -0.93 -0.45; O 121: -1.55 -0.83 -2.87; O 124: -2.75 0.79 1.91; Zn 55: -1.78 -0.31 3.10; O 92: 1.92 -3.08 0.09; O 143: 0.42 3.69 0.27; Ga 33: 0.03 2.05 -3.15; In 9: 3.63 1.09 0.47", "about_this_form": ["This form came from a search for H on metal, which usually isn't the lowest at this charge: in r²SCAN a hydroxyl beside a metal–metal bond is often lower."], "nuclei": [{"nucleus": "²H of atom 168", "is": "an H on metal", "neighbours_(and_how_many_O_each_metal_has)": "Zn at 1.63 Å (3 O), Ga at 1.90 Å (4 O); nearest O at 2.46 and 2.55 Å", "C_Q_MHz": {"r²SCAN": 0.058, "LAK": 0.06, "HSE06": 0.06}, "η": {"r²SCAN": 0.41, "LAK": 0.42, "HSE06": 0.4}}, {"nucleus": "¹⁷O of atom 143", "is": "the most changed O within 4 Å", "neighbours_(and_how_many_O_each_metal_has)": "Ga at 2.00 Å (4 O), Zn at 2.08 Å (4 O), In at 2.09 Å (4 O), Zn at 2.14 Å (4 O)", "from_the_defect_Å": 3.72, "in_the_perfect_film": "Ga at 1.91 Å (4 O), Zn at 2.06 Å (4 O), In at 2.18 Å (4 O), Zn at 2.25 Å (4 O)", "moved_from_there_Å": 0.23, "in_the_perfect_film_in_r²SCAN": {"C_Q_MHz": 3.36, "η": 0.67}, "C_Q_MHz": {"r²SCAN": -2.81, "LAK": -2.53, "HSE06": -3.04}, "η": {"r²SCAN": 0.69, "LAK": 0.7, "HSE06": 0.67}}, {"nucleus": "⁶⁷Zn of atom 51", "is": "the nearest metal to an H on metal", "neighbours": "O at 1.92, 2.08 and 2.13 Å; H at 1.63 Å; nearest metal Ga at 3.14 Å", "from_the_defect_Å": 1.63, "in_the_perfect_film": "O at 1.93, 1.94, 2.00 and 2.07 Å; nearest metal In at 3.12 Å", "moved_from_there_Å": 0.18, "in_the_perfect_film_in_r²SCAN": {"C_Q_MHz": 17.1, "η": 0.44}, "C_Q_MHz": {"r²SCAN": -28.0, "LAK": -28.2, "HSE06": -29.3}, "η": {"r²SCAN": 0.37, "LAK": 0.38, "HSE06": 0.37}}], "other_atoms_within_4_Å": {"columns": "the atom (and its neighbours), its distance from the defect in Å, C_Q in MHz in the perfect film in r²SCAN, the same here in r²SCAN, LAK and HSE06, and η here in r²SCAN", "rows": ["Ga 37 (4 O and 1 H, was 4 O) 1.90 -12.5 -23.8 -23.9 -25.1 0.34", "O 151 (Ga2Zn) 2.46 6.09 3.39 3.29 3.48 0.71", "O 97 (InGaZn) 2.55 4.48 4.50 4.12 4.73 0.35", "Zn 64 (4 O) 2.70 -31.2 -30.0 -30.3 -31.5 0.83", "O 167 (In2Zn2) 2.77 1.88 -2.46 -2.30 -2.64 0.41", "O 115 (InZn3) 2.91 3.17 3.27 3.01 3.43 0.47", "Zn 48 (4 O) 3.01 18.5 19.1 19.5 19.5 0.30", "O 88 (In2Ga) 3.13 -3.70 3.97 -3.67 4.27 0.98", "O 76 (InGaZn2) 3.27 -2.79 -2.88 -2.69 -3.05 0.77", "O 121 (InGaZn) 3.37 3.32 4.14 3.84 4.34 0.37", "O 124 (Ga2Zn) 3.45 3.70 3.75 3.45 3.88 0.37", "Zn 55 (4 O) 3.59 22.3 20.6 20.9 21.0 0.63", "O 92 (In3Zn) 3.63 2.39 2.04 1.87 2.11 0.64", "Ga 33 (4 O) 3.75 -24.3 -17.2 -17.2 -17.9 0.93", "In 9 (5 O) 3.82 228 194 191 201 0.24"]}, "run_times": ["r²SCAN ground state, with core levels and field gradients, in VASP, 2 runs (168 to 169 atoms): 583 to 1,881 s each on 16 vCPUs (AMD EPYC, Intel Xeon).", "LAK ground state, with core levels and field gradients, in VASP (169 atoms): 635 s on 16 vCPUs (AMD EPYC).", "HSE06 ground state, with core levels and field gradients, in VASP (169 atoms): 2,890 s on 16 vCPUs (Intel Xeon)."]}